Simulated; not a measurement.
{"formula": "RbClO3", "space_group": "R3m", "property": "the optical frequencies, with the atoms that move in each", "method": {"name": "lattice dynamics at Γ, starting from the crystal as relaxed in r²SCAN+rVV10", "program": "our DFT code", "run_in": "r²SCAN+rVV10", "as_run": ["Our DFT code calculated the vibrations at Γ from displacements in r²SCAN+rVV10, for the relaxed crystal."], "in_general": "The harmonic frequencies at the zone centre of the primitive cell are calculated in the ground state's own method and magnetic order, for a metal or an insulator. They leave out the longitudinal shift, anharmonicity and the rest of the zone, so they can't show that a crystal is stable. Against 15 or more crystals' measurements, r²SCAN's and HSE06's highest frequency was typically 2 or 3% off, more if soft. Our DFT code gives the force constants, or VASP the forces on displaced atoms, from which our own scripts take them. The scripts impose the crystal's symmetry and the acoustic sum rule, and find the modes."}, "notes": ["Our DFT code calculated the vibrations at Γ from displacements in r²SCAN+rVV10, for the relaxed crystal."], "structure": {"cell": {"a": 6.022, "c": 7.898}, "sites": [["Rb", "3a", 0, 0, 0], ["Cl", "3a", 0, 0, 0.4643], ["O", "9b", 0.1325, 0.8675, 0.3917]], "relaxed_in": "r²SCAN+rVV10", "starting_structure": "a measured one from the Crystallography Open Database"}, "values": {"lowest_optical_vibration_at_Γ_in_cm⁻¹": 91, "highest_vibration_at_Γ_without_the_longitudinal_shift_in_cm⁻¹": 942}, "notes_on_the_results": {"notes": ["Optical vibrations at Γ in cm⁻¹, each with the element that has the largest share of its kinetic energy: 91 (49% Rb), 112 (×2, 49% Rb), 144 (100% O), 161 (×2, 95% O), 481 (×2, 87% O), 609 (69% O), 937 (73% O), 942 (×2, 62% O). In a polar crystal these are the transverse frequencies.", "Each element's frequency in cm⁻¹, if one of its atoms moved in every primitive cell, all in step, with the other atoms held, as a root mean square over sites and directions: Rb 75, Cl 606 and O 524. The root mean square of all the frequencies at Γ, with the three acoustic ones as zero, is 489 cm⁻¹."]}, "run_times": {"this_calculation": ["Our DFT code, r²SCAN+rVV10 finite-difference Γ-point phonons with their ground state (5 atoms, 108 k-points): 23 s on 4 vCPUs (AMD EPYC)."]}}